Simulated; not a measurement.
{"fragment": "Si2H6", "formula": "Si2H6", "face": "Co(0001)", "about": "Part of a network of reactions for the thermal atomic layer deposition of Co on itself. The slab was cut from the crystal at rev-vdW-DF2's lattice (a = 2.478, c = 4.003 Å), and is 6.0 Å thick, with its lowest 50% of atoms held. It's a magnet in rev-vdW-DF2, with up to 1.7 μB on an atom, and the learned potentials that proposed its structures take no spin. In rev-vdW-DF2's tests of this slab with Cl, CO and an adatom, a finer k-mesh than the energies' moved an energy of adsorption by up to 0.02 eV (1.2%), a wider cell (where the site was the same) by 0.01 eV (0.7%), and more held layers by 0.02 eV (0.9%), where the percentages are of those energies' mean size. r²SCAN+rVV10 makes the clean slab a stronger magnet than rev-vdW-DF2 does (1.80 μB an atom against 1.67), and can stand apart on it: counted from CH₄ and H₂, it puts a C atom 0.67 eV higher, against at most 0.13 on the pure metals without spin.", "method": "Plane-wave PAW DFT. rev-vdW-DF2 made the structures and vibrations, from starts that learned potentials proposed, and r²SCAN+rVV10, optB88-vdW and RPBE are single points on those structures. optB88-vdW is close kin to rev-vdW-DF2, so their agreement shows little, and RPBE has no dispersion, so it binds large fragments too weakly. A star marks what is adsorbed. Each fragment is alone in its cell on a clean face, where a film that grows is crowded and rough. Energies are electronic, with no zero-point energy unless they say so. The slab is Co64, with its lowest 32 atoms held, in a cell of 0.85 nm² by 25 Å, with a dipole correction. Its k-mesh is 2×2 shifted for structures and 3×3 shifted for energies, which are extrapolated from a Gaussian smearing of 0.2 eV. Each energy had a search for lower electronic states. rev-vdW-DF2's also tested for a magnet, and the other methods have spin only where it found one. Free molecules and solids were relaxed in rev-vdW-DF2 too, in cells and meshes of their own, and each method has one cutoff for them and the slab. Atoms count as bonded within 1.22 times the sum of their covalent radii plus 0.1 Å, and hollows of different stacking aren't told apart. Wavenumbers are with the slab held still, so by the reduced mass the stretch of a bond to one of its atoms is too low, by up to about half where that atom is much the lighter.", "search": "The learned potential PET-MAD relaxed 40 starts, which were made by bringing the free molecule down onto the face, so a form that lies behind a barrier isn't among them. Another learned potential relaxed 96 more starts. DFT relaxed 2 of the proposed structures.", "known_errors": ["Against 9 binding energies of H, O and small molecules on Ru, Rh and Ir, derived from measurements, the mean absolute error was 0.33 eV (29% of the mean size) in rev-vdW-DF2, 0.49 (43%) in r²SCAN+rVV10, 0.33 (29%) in optB88-vdW and 0.29 (25%) in RPBE. In rev-vdW-DF2, all of them were too strong. RPBE's error is mostly that of NH₃ and two alkanes, which it binds too weakly or not at all. In rev-vdW-DF2, 7 differences between them of over 0.2 eV (0.61 on average) were 25% off, and 100% had the right sign. So rev-vdW-DF2 missed our pass mark (0.2 eV and 25%, with differences under 50% off and 85% right in sign). Trends between faces are barely tested. No measured case had a halogen, a precursor or a large ligand, or was on Mo or a compound.", "A random 75 early fragments were searched again, about three times as hard and from another seed. In rev-vdW-DF2 that found a state over 0.1 eV lower (3% of a mean formation energy) in 6 of them, by at most 0.8 eV. The larger ones among them had had about 50 to 65 starts on PET-MAD, where later ones have 112."], "first_starts_that_became_something_else_on_PET-MAD": {"SiHSiH* + 4 H*": 25, "SiH3Si* + 3 H*": 7, "2 SiH* + 4 H*": 7, "SiHSi* + 5 H*": 1}, "outcome": "No minimum was found in which it stays whole. In rev-vdW-DF2 the lowest of its starts relaxed to 2 SiH2* + 2 H*.", "run_times": ["a search for a fragment's poses with the learned potential PET-MAD (72 atoms): 228 s on 16 vCPUs (AMD EPYC).", "relaxations with a learned potential, and not DFT (72 atoms): 15 s on one shared H100.", "rev-vdW-DF2 relaxation of a slab, 3 runs (64 to 72 atoms): 82 to 521 s each on 16 vCPUs (Intel Xeon).", "rev-vdW-DF2 single point on a slab, with a search for lower electronic states, 2 runs (64 atoms): 125 to 431 s each on 16 vCPUs (AMD EPYC, Intel Xeon).", "r²SCAN+rVV10 single point on a slab, with a search for lower electronic states (64 atoms): 301 s on 16 vCPUs (AMD EPYC).", "optB88-vdW single point on a slab, with a search for lower electronic states (64 atoms): 136 s on 16 vCPUs (AMD EPYC).", "RPBE single point on a slab, with a search for lower electronic states (64 atoms): 103 s on 16 vCPUs (AMD EPYC)."]}